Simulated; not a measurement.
{"formula": "KNaAs3", "space_group": "Fmmm", "property": "spin–orbit splittings at the band edges", "method": {"name": "r²SCAN with spin–orbit coupling", "program": "dft", "known_error": "In our tests on 11 semiconductors with no atom heavier than tellurium, r²SCAN's split-off energies were typically 5% under the measured ones (in Carrier and Wei, arXiv:cond-mat/0403409), while its gaps are usually too narrow, and its spin splittings have had only one test against measurement (Sakano et al., arXiv:1205.3005)."}, "notes": ["The bands, and so the gap, were made self-consistent with spin–orbit coupling, with no atom moved.", "The crystal has an inversion, which with time reversal keeps every level twofold, so no band's spins are split.", "Coordinates of k are in the reciprocal axes of the conventional cell."], "caution": "The crystal's structure or ground state is in some doubt; see the notes after the results.", "values": {"r²SCAN_gap_without_the_coupling_eV": 0.16, "r²SCAN_gap_with_the_coupling_eV": 0.16, "valence_top_at": "zone-boundary point k = (1, 0, 0)", "conduction_bottom_at": "zone-boundary point k = (0, 1, 0)", "valence_spin_splitting_meV": 0, "valence_spin_splitting_coefficient_α_eV_Å": 0, "conduction_spin_splitting_meV": 0, "conduction_spin_splitting_coefficient_α_eV_Å": 0}, "structure": {"cell": {"a": 8.908, "b": 9.316, "c": 12.985}, "sites": [["K", "8h", 0, 0.2346, 0], ["Na", "8f", 0.25, 0.25, 0.25], ["As", "8i", 0, 0, 0.3112], ["As", "16n", 0.2299, 0, 0.408]], "relaxed_in": "r²SCAN+rVV10", "starting_structure": "a calculated one from the Open Quantum Materials Database"}, "ground_state": {"method": "r²SCAN+rVV10", "program": "dft", "energy_above_hull_meV_per_atom": 23, "magnetic_order": "none"}, "notes_on_the_results": {"notes": ["Without the coupling, neither edge is a threefold level that lies clear of the other bands, so no split-off energy is given.", "The remaining notes are on the crystal's structure and ground state.", "In r²SCAN+rVV10, a gap as narrow as this crystal's is often half the real one, or less."]}, "run_times": {"this_property": ["r²SCAN single point, 2 runs (10 atoms): 7 s (32 k-points) and 13 s (147 k-points) on 4 vCPUs (Intel Xeon).", "r²SCAN single point with band energies (10 atoms, 96 k-points, bands at 95 k-points): 9 s on 16 vCPUs (Intel Xeon).", "r²SCAN single point with band energies (10 atoms, 96 k-points, bands at 12 k-points): 12 s on 4 vCPUs (Intel Xeon).", "r²SCAN+SOC single point with band energies (10 atoms, 75 k-points, with a search for the band edges over many further k-points): 18 s on 16 vCPUs (Intel Xeon).", "Together these used 9.3 vCPU-minutes."]}}